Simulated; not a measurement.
{"formula": "Co2Ge3Te3", "space_group": "R-3", "property": "refractive index and optical absorption", "method": {"name": "r²SCAN by independent particles, moved to HSE06's gap, without excitons, local fields, phonons or spin–orbit coupling", "program": "dft", "known_error": "In our tests on 54 crystals with direct gaps over 1.2 eV, it missed the refractive index measured below the gap by 3% on average, while Abbe numbers were about a quarter too high, and absorption near the edge was often only half the measured."}, "notes": ["The onsets share the error of HSE06's gap. In our tests on eight compounds of Cr, Fe, Co or Ni without moments, HSE06's gap was always wider than the measured one, by 0.5 to 2.3 eV, about as much as it lay above plain r²SCAN's."], "caution": "Some of these results are doubtful; see the notes after them.", "structure": {"cell": {"a": 12.328, "c": 15.104}, "sites": [["Co", "6c", 0, 0, 0.2444], ["Co", "18f", 0.0013, 0.499, 0.2472], ["Ge", "18f", 0.0052, 0.8407, 0.1609], ["Ge", "18f", 0.0509, 0.782, 0.4488], ["Te", "18f", 0.018, 0.1791, 0.3344], ["Te", "18f", 0.0545, 0.601, 0.6014]], "relaxed_in": "r²SCAN", "starting_structure": "a calculated one from the Materials Project"}, "values": {"refractive_index_at_long_wavelengths": 4.38, "electronic_permittivity": 19.2, "refractive_index_at_589_nm": 6.14, "birefringence_at_long_wavelengths": 0.005, "birefringence_at_589_nm": 0.002, "abbe_number": null, "onset_of_direct_absorption_at_1_per_μm_eV": 1.24, "onset_above_band_gap_eV": 0.14, "onset_of_direct_absorption_at_10_per_μm_eV": 1.83, "direct_absorption_at_589_nm_per_μm": 38, "efficiency_of_an_ideal_solar_cell_0.5_μm_thick_by_direct_absorption_percent": 27.6}, "ground_state": {"method": "r²SCAN", "program": "dft", "energy_above_hull_meV_per_atom": 0, "magnetic_order": "none"}, "notes_on_the_results": {"notes": ["Every transition is moved up by 0.42 eV, which makes the least direct gap 1.16 eV, as in HSE06. The band gap in HSE06 is 1.10 eV, and without phonons nothing is absorbed between the two.", "The transition across r²SCAN's least direct gap, at Γ, is allowed: its Kane energy 2|p|²/m is 2.54 eV, as a mean over polarisations (2.6 across c and 2.4 along c). That is summed over the 3 transitions within about 0.03 eV of the lowest.", "Up to 8 eV, the mean ε₂, smoothed by 0.1 eV, has a peak of 30 at 2.8 eV.", "Light of 589 nm lies above the direct gap, so the index there is the real part of a complex one, which we haven't tested and which can change fast with the wavelength. The mean index doesn't rise from 656 nm to 486, where it is 5.99 and 5.36, so it has no Abbe number.", "Sunlight (AM1.5G) offers 44.3 mA/cm² above the band gap of 1.10 eV, of which a film 500 nm thick on a mirror, with no reflection at its front, absorbs 37.4 by direct transitions. With only the radiative loss of a perfect absorber with that gap, a film's efficiency would be 27.6%.", "If this gap lies between the filled and the empty d levels of Co, HSE06 may overstate it, since in pyrite it sets such levels over 1 eV farther apart than GW does (Zhang and Jiang, 2021, Front. Chem. 9, 747972). The onsets would then be too high, and the index too low.", "The remaining notes are on the crystal's structure and ground state.", "Without spin–orbit coupling, a narrow gap in r²SCAN of a compound of Sb, Te, Hg or Tl can be too wide as well as too narrow."]}, "run_times": {"this_property": ["HSE06 single point with band energies (32 atoms, 3×3×3 k-mesh, bands at 6 k-points): 78 s on 32 vCPUs (AMD EPYC).", "HSE06 single point (32 atoms, 3×3×3 k-mesh): 3.5 min on 32 vCPUs (AMD EPYC).", "r²SCAN single point with independent-particle optics, 2 runs (32 atoms, 54 k-points): 41 s (1 k-point for the optics, 85 empty bands) and 3.0 h (166 empty bands, k·p interpolation between the k-points) on 16 vCPUs (AMD EPYC).", "Together these used 50 vCPU-hours."]}}